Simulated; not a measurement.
{"molecule": "YCl3(OMe2)", "what": "How trichloro(dimethyl ether)yttrium ionises, takes up an electron and breaks into ions, in the gas", "formula": "C2H6Cl3OY", "ligands": {"OMe2": "dimethyl ether"}, "about": "Each species is calculated as one molecule in vacuum, in its lowest form found. Molecules are chosen to fill series, and some have never been made.", "series": ["The ions of MCl3(OMe2), in the gas", "The ions of YCl3L (L neutral), in the gas", "Ions by the loss of Cl from MCl3(OMe2), in the gas", "Ions by the loss of Cl from YCl3L (L neutral), in the gas", "Ions by the loss of OMe2 from MCl3(OMe2), in the gas", "Ions by the loss of L from YCl3L (L neutral), in the gas"], "method": {"program": "PySCF 2.15.1, with density fitting. Our own code converges most of its orbitals, by direct minimisation, moves the atoms, and does some of its sums in a faster order.", "structures": "Relaxed in ωB97X-D3(BJ) and def2-TZVP (def2-SVP on C and H past 12 atoms), with core potentials beyond Kr, and with diffuse s and p functions for an anion. Differences of its forces gave the harmonic vibrations. Hirshfeld's charges and spins rest on spherical, spin-restricted Hartree–Fock atoms in their ground configurations, with fractional fillings.", "search": "A neutral's shapes, conformers and spins were searched with the learned potential OrbMol-v2, and then with DFT. Each ion was relaxed in its likely spins, first in def2-SVP, from the neutral's structure, from forms that the potential proposed and, with up to 8 atoms, from stretched and bent ones. It's the lowest form that any start reached, even if its bonds changed. Other isomers weren't searched for, and may lie lower. For YCl2(OMe2)⁻, a low form with other bonds that the search had passed over was then tried in ωB97M-V. Whatever its spin, such a further form is given only if, with the shared terms, it's over 0.05 eV below the first in ωB97M-V, and below it in another functional too.", "energies": "Differences of single points on those structures, with all electrons and scalar relativity (X2C), in x2c-TZVPPall with diffuse s, p and d functions (on H, x2c-TZVPall with a diffuse s). Each electronic state is the lowest found in ωB97X-D3(BJ), and the other methods start from it. Open shells are unrestricted, and so is a singlet where that was found to lower it. The main method is ωB97M-V, whose VV10 term is added after convergence, and B2GP-PLYP is a double hybrid. Each species has the spin that is lowest in ωB97M-V, unless all three other functionals put another lower. PBE0, and r²SCAN more so, tend to spread a hole or an extra electron too widely, which makes such ions too stable. An anion counts only if it holds its electron, in ωB97M-V and at its own structure, since the energy of one that doesn't depends on the basis.", "CCSD(T)": "On BHandHLYP's determinant of the same state, in x2c-QZVPPall with diffuse s to f functions (on H, x2c-TZVPPall with diffuse s and p). The empty orbitals are cut to the natural ones with fillings over about 10⁻⁴, and MP2 adds the rest. The valence is correlated, with the outer core of groups 1 to 12 and the filled d shell of groups 13 and 14. It isn't extrapolated to a complete basis.", "shared_terms": "Every method's value includes the same spin–orbit shift, from two-component X2C with Boettger's screening, in a split-valence basis, with 30% exact and 70% non-collinear Slater exchange, whose spin part is scaled where a transition metal's spin would otherwise change. In tests that scaling itself lowered a state by up to 0.14 eV (2% of an ionisation energy), and which states had it isn't recorded. The shift can also miss much of a degenerate level's lowering, which matters most in small radicals of heavy metals. Adiabatic values and thresholds are for 0 K, with the same unscaled zero-point energies. Vertical ones have none. An affinity is positive where the anion lies below the neutral.", "neutrals_whose_search_was_refined_in_PBE0-D3(BJ)_in_dft": ["YCl3(OMe2)", "YCl3", "Me2O"]}, "checks_against_measurements": ["On 24 measured vertical ionisation energies of transition metals' compounds (d⁰ and d¹⁰ halides and oxides, metallocenes and two carbonyls), ωB97M-V is off by a mean of 0.22 eV (2.3%), which passes the limit of 5% that was set beforehand, as do its trends. It had no case like this one, so this counts as unchecked.", "On 23 measured adiabatic ionisation energies of transition metals' compounds (small oxides, carbonyls, Cp compounds and three monofluorides), ωB97M-V is off by a mean of 0.22 eV (2.9%), which passes the limit of 5% that was set beforehand, as do its trends. It had no case like this one, so this counts as unchecked.", "On 36 measured adiabatic electron affinities of transition metals' compounds (mostly oxides and carbonyls, with only two halides), ωB97M-V is off by a mean of 0.20 eV (9.8%), which passes the limit of 12% that was set beforehand, as do its trends. It had no case like this one, so this counts as unchecked.", "On 14 measured vertical detachment energies (two thirds of them of metal halides' closed-shell anions), ωB97M-V is off by a mean of 0.13 eV (2.7%), but that is too few to judge. It gave no value for 1 more. Its mean signed error is -2.0%, and its largest is 0.22 eV. Its differences between related molecules are 17% off, and 5 of the 5 that are clearly not zero have the right sign. The other methods' mean errors are PBE0-D3(BJ) 11.1% on 14, r²SCAN-D4 15.0% on 14, B2GP-PLYP-D3(BJ) 5.4% on 14, CCSD(T) 1.2% on 14.", "On 16 measured thresholds of dissociative ionisation (of halomethanes, three hydrides and three carbonyls), ωB97M-V is off by a mean of 0.25 eV (2.1%), which passes the limit of 3% that was set beforehand, as do its trends. It had no case like this one, so this counts as unchecked.", "Vertical affinities and the other thresholds have no check of their own."], "check_of_the_search": "120 of these molecules, of up to 25 atoms, were drawn at random and calculated again from other starts, with twice the search. Of 63 main-group ones, 59 kept their ionisation energies and adiabatic affinity within 0.05 eV (about 0.5% of an ionisation energy), and in 1 a value changed by over 0.2 eV or only one search found the ion. Of 57 with a transition metal, 54 kept their ionisation energies and adiabatic affinity within 0.05 eV (about 0.5% of an ionisation energy), and in none a value changed by over 0.2 eV or only one search found the ion.", "check_in_a_second_code": "Psi4 1.11 repeated ωB97M-V's single points for 56 small molecules drawn at random, from its own first guess and with no search for the electronic state. Of 99 adiabatic ionisation energies and affinities, 88 agree within 0.02 eV (about 0.2% of an ionisation energy, or 1% of an affinity), and 9 differ by over 0.1 eV. In 8 of those Psi4's total energies are the higher, as they would be if it stopped in a higher state. The median difference is 0.3 meV. ", "doubts": ["Some of these results are doubtful; see the notes after them."], "ionisation": {"vertical_ionisation_energy": {"eV": {"ωB97M-V": 10.92, "PBE0-D3(BJ)": 10.31, "r²SCAN-D4": 10.0, "B2GP-PLYP-D3(BJ)": 10.69, "CCSD(T)": 11.01}, "agreement": "They agree on its sign, and span 1.01 eV (9% of ωB97M-V's).", "of_which_eV": {"spin–orbit": -0.01}}, "adiabatic_ionisation_energy": {"eV": {"ωB97M-V": 9.82, "PBE0-D3(BJ)": 9.62, "r²SCAN-D4": 9.59, "B2GP-PLYP-D3(BJ)": 9.8, "CCSD(T)": 9.93}, "agreement": "They agree on its sign, and span 0.34 eV (3% of ωB97M-V's).", "of_which_eV": {"zero-point": 0.0, "spin–orbit": 0.0}}, "the_ion's_relaxation_from_the_neutral's_structure_in_ωB97M-V_eV": -1.1, "the_orbital_that_is_emptied_in_ωB97M-V": {"percent_on": {"Cl 3p": 99}, "rms_radius_Å": 2.6, "without_that_electron_it_is_a": "doublet"}}, "attachment": {"adiabatic_electron_affinity": {"eV": {"ωB97M-V": 0.38, "PBE0-D3(BJ)": 0.5, "r²SCAN-D4": 0.56, "B2GP-PLYP-D3(BJ)": 0.41, "CCSD(T)": 0.48}, "agreement": "They agree on its sign, and span 0.18 eV (47% of ωB97M-V's).", "of_which_eV": {"zero-point": 0.02, "spin–orbit": 0.0}}, "anion's_vertical_detachment_energy": {"eV": {"ωB97M-V": 1.12, "PBE0-D3(BJ)": 1.28, "r²SCAN-D4": 1.3, "B2GP-PLYP-D3(BJ)": 1.21, "CCSD(T)": 1.25}, "agreement": "They agree on its sign, and span 0.18 eV (16% of ωB97M-V's).", "of_which_eV": {"spin–orbit": 0.0}}, "the_extra_electron's_orbital_in_the_relaxed_anion_in_ωB97M-V": {"percent_on": {"Y 4d": 36, "Y 5s": 34, "beyond the free atoms' filled and partly filled shells": 23}, "rms_radius_Å": 2.3, "without_that_electron_it_is_a": "singlet"}, "notes": ["At the neutral's structure, YCl3(OMe2)⁻ isn't bound in these calculations, so no vertical affinity is given.", "With its dipole of 5.9 D in ωB97M-V, the neutral may hold an electron very weakly at its own structure, farther out than these bases reach."]}, "breaking": {"a_threshold_is": "The least energy that an electron has to bring, for two parts at rest in their lowest forms. An ion can appear later than that, since no barrier or rate of breaking is calculated, and attachment happens only at the molecule's resonances, which aren't calculated either. A negative threshold means that the step gives out energy. To break a bond into neutrals or an ion pair, an electron usually has to excite the molecule first, which can take several eV more than the energy given. Only the breaks that are listed were calculated, and another, such as one within a ligand or the loss of H2 or HX, may need less.", "breaks": [{"parts": [{"species": "YCl2(OMe2)", "name": "dichloro(dimethyl ether)yttrium", "spins": {"YCl2(OMe2)": "doublet", "YCl2(OMe2)⁺": "singlet", "YCl2(OMe2)⁻": "singlet"}, "in_ωB97M-V_eV": {"adiabatic ionisation energy": 5.37, "adiabatic electron affinity, to YCl2(OMe2)⁻ (as loosely held pieces)": 0.63}, "notes": ["YCl2(OMe2)⁻ has 1 stretched or broken Y–O bond (5.17 Å). Without the long bond, its pieces are YCl2 (Hirshfeld charge -0.93) and C2H6O (Hirshfeld charge -0.08).", "In ωB97M-V a singlet form of YCl2(OMe2)⁻ with the neutral's bonds lies 0.04 eV lower at 0 K, and gives an affinity of 0.67 eV.", "In ωB97M-V the form found of YCl2(OMe2)⁻ lies 0.84 eV above YCl2(OMe)⁻ and CH3, which were calculated separately, so it's at best metastable, and a loose complex of those would be lower."]}, {"species": "Cl", "name": "chlorine atom", "spins": {"Cl": "doublet", "Cl⁺": "triplet", "Cl⁻": "singlet"}, "in_ωB97M-V_eV": {"adiabatic ionisation energy": 12.99, "adiabatic electron affinity": 3.59}}], "thresholds": [{"bond dissociation energy at 0 K": "YCl3(OMe2) → YCl2(OMe2) + Cl", "eV": {"ωB97M-V": 5.69, "PBE0-D3(BJ)": 5.55, "r²SCAN-D4": 5.59, "B2GP-PLYP-D3(BJ)": 5.66, "CCSD(T)": 5.65}, "agreement": "They agree on its sign, and span 0.14 eV (2% of ωB97M-V's).", "of_which_eV": {"zero-point": -0.04, "spin–orbit": -0.04}}, {"dissociative ionisation": "e⁻ + YCl3(OMe2) → YCl2(OMe2)⁺ + Cl + 2 e⁻", "eV": {"ωB97M-V": 11.06, "PBE0-D3(BJ)": 10.98, "r²SCAN-D4": 11.03, "B2GP-PLYP-D3(BJ)": 11.06, "CCSD(T)": 11.09}, "agreement": "They agree on its sign, and span 0.11 eV (1% of ωB97M-V's).", "of_which_eV": {"zero-point": -0.03, "spin–orbit": -0.04}, "dissociation_energy_of_YCl3(OMe2)⁺_into_these_in_ωB97M-V_eV": 1.24}, {"dissociative ionisation": "e⁻ + YCl3(OMe2) → YCl2(OMe2) + Cl⁺ + 2 e⁻", "eV": {"ωB97M-V": 18.67, "PBE0-D3(BJ)": 18.53, "r²SCAN-D4": 18.62, "B2GP-PLYP-D3(BJ)": 18.54, "CCSD(T)": 18.55}, "agreement": "They agree on its sign, and span 0.14 eV (1% of ωB97M-V's).", "of_which_eV": {"zero-point": -0.04, "spin–orbit": -0.01}, "dissociation_energy_of_YCl3(OMe2)⁺_into_these_in_ωB97M-V_eV": 8.86}, {"dissociative attachment": "e⁻ + YCl3(OMe2) → YCl2(OMe2)⁻ (as loosely held pieces) + Cl", "eV": {"ωB97M-V": 5.06, "PBE0-D3(BJ)": 5.06, "r²SCAN-D4": 5.32, "B2GP-PLYP-D3(BJ)": 5.09, "CCSD(T)": 4.97}, "agreement": "They agree on its sign, and span 0.35 eV (7% of ωB97M-V's).", "of_which_eV": {"zero-point": -0.08, "spin–orbit": -0.04}, "dissociation_energy_of_YCl3(OMe2)⁻_into_these_in_ωB97M-V_eV": 5.44}, {"dissociative attachment": "e⁻ + YCl3(OMe2) → YCl2(OMe2) + Cl⁻", "eV": {"ωB97M-V": 2.1, "PBE0-D3(BJ)": 2.03, "r²SCAN-D4": 2.02, "B2GP-PLYP-D3(BJ)": 2.15, "CCSD(T)": 2.13}, "agreement": "They agree on its sign, and span 0.13 eV (6% of ωB97M-V's).", "of_which_eV": {"zero-point": -0.04, "spin–orbit": 0.0}, "dissociation_energy_of_YCl3(OMe2)⁻_into_these_in_ωB97M-V_eV": 2.48}, {"ion pair": "e⁻ + YCl3(OMe2) → YCl2(OMe2)⁺ + Cl⁻ + e⁻", "eV": {"ωB97M-V": 7.47, "PBE0-D3(BJ)": 7.46, "r²SCAN-D4": 7.46, "B2GP-PLYP-D3(BJ)": 7.55, "CCSD(T)": 7.56}, "agreement": "They agree on its sign, and span 0.10 eV (1% of ωB97M-V's).", "of_which_eV": {"zero-point": -0.03, "spin–orbit": 0.0}}]}, {"parts": [{"species": "YCl3", "name": "yttrium trichloride", "spins": {"YCl3": "singlet", "YCl3⁺": "doublet", "YCl3⁻": "doublet"}, "in_ωB97M-V_eV": {"adiabatic ionisation energy": 10.6, "adiabatic electron affinity": 1.45}}, {"species": "Me2O", "name": "dimethyl ether", "spins": {"Me2O": "singlet", "Me2O⁺": "doublet"}, "in_ωB97M-V_eV": {"adiabatic ionisation energy": 9.73}, "notes": ["No form of Me2O⁻ was found that holds its electron and lies less than 1 eV above Me2O, in ωB97X-D3(BJ) and without zero-point energy."]}], "thresholds": [{"bond dissociation energy at 0 K": "YCl3(OMe2) → YCl3 + Me2O", "eV": {"ωB97M-V": 1.43, "PBE0-D3(BJ)": 1.37, "r²SCAN-D4": 1.39, "B2GP-PLYP-D3(BJ)": 1.52, "CCSD(T)": 1.5}, "agreement": "They agree on its sign, and span 0.15 eV (10% of ωB97M-V's).", "of_which_eV": {"zero-point": -0.06, "spin–orbit": 0.0}}, {"dissociative ionisation": "e⁻ + YCl3(OMe2) → YCl3⁺ + Me2O + 2 e⁻", "eV": {"ωB97M-V": 12.03, "PBE0-D3(BJ)": 11.77, "r²SCAN-D4": 11.71, "B2GP-PLYP-D3(BJ)": 12.12, "CCSD(T)": 12.21}, "agreement": "They agree on its sign, and span 0.50 eV (4% of ωB97M-V's).", "of_which_eV": {"zero-point": -0.06, "spin–orbit": 0.0}, "dissociation_energy_of_YCl3(OMe2)⁺_into_these_in_ωB97M-V_eV": 2.21}, {"dissociative ionisation": "e⁻ + YCl3(OMe2) → YCl3 + Me2O⁺ + 2 e⁻", "eV": {"ωB97M-V": 11.16, "PBE0-D3(BJ)": 10.96, "r²SCAN-D4": 10.85, "B2GP-PLYP-D3(BJ)": 11.34, "CCSD(T)": 11.41}, "agreement": "They agree on its sign, and span 0.56 eV (5% of ωB97M-V's).", "of_which_eV": {"zero-point": -0.16, "spin–orbit": 0.0}, "dissociation_energy_of_YCl3(OMe2)⁺_into_these_in_ωB97M-V_eV": 1.34}, {"dissociative attachment": "e⁻ + YCl3(OMe2) → YCl3⁻ + Me2O", "eV": {"ωB97M-V": -0.02, "PBE0-D3(BJ)": -0.17, "r²SCAN-D4": -0.2, "B2GP-PLYP-D3(BJ)": 0.0, "CCSD(T)": -0.06}, "agreement": "They leave its sign open, as one is within 0.05 eV of zero, and span 0.20 eV.", "of_which_eV": {"zero-point": -0.07, "spin–orbit": 0.0}, "dissociation_energy_of_YCl3(OMe2)⁻_into_these_in_ωB97M-V_eV": 0.35}, {"ion pair": "e⁻ + YCl3(OMe2) → YCl3⁻ + Me2O⁺ + e⁻", "eV": {"ωB97M-V": 9.71, "PBE0-D3(BJ)": 9.42, "r²SCAN-D4": 9.27, "B2GP-PLYP-D3(BJ)": 9.82, "CCSD(T)": 9.86}, "agreement": "They agree on its sign, and span 0.59 eV (6% of ωB97M-V's).", "of_which_eV": {"zero-point": -0.17, "spin–orbit": 0.0}}]}], "notes": ["In ωB97M-V the lowest dissociative ionisation here is e⁻ + YCl3(OMe2) → YCl2(OMe2)⁺ + Cl + 2 e⁻, at 11.06 eV. Another is lower in PBE0-D3(BJ) and r²SCAN-D4.", "In ωB97M-V the lowest dissociative attachment here is e⁻ + YCl3(OMe2) → YCl3⁻ + Me2O, at -0.02 eV. It's the lowest in the other methods too."]}, "structures": [{"species": "YCl3(OMe2)", "spin": "singlet", "in_ωB97X-D3(BJ)": {"parts": [{"part": "Y", "count": 1, "Hirshfeld_charge_e": 0.65}, {"part": "Cl", "count": 3, "distances_Å": {"Y–Cl": 2.46}, "Hirshfeld_charge_e": -0.32}, {"part": "OMe2", "count": 1, "distances_Å": {"Y–O": 2.286}, "Hirshfeld_charge_e": 0.31}], "angles_degrees": {"Cl–Y–Cl": [117, 121], "Cl–Y–O": [92, 100]}, "zero_point_energy_eV": 2.328, "atoms_Å": "Y 0.000 0.000 0.000; Cl -1.017 0.521 -2.178; Cl -0.824 1.275 1.937; Cl 1.013 -2.197 0.449; C 1.745 2.641 -0.530; O 1.895 1.273 -0.114; C 2.885 1.085 0.911; H 0.975 2.658 -1.314; H 2.701 3.003 -0.939; H 1.430 3.258 0.326; H 3.866 1.415 0.535; H 2.915 0.011 1.138; H 2.603 1.657 1.810"}}, {"species": "YCl3(OMe2)⁺", "spin": "doublet", "⟨S²⟩_in_ωB97M-V": 0.76, "starts_relaxed": {"by the learned potential": 20, "by DFT": 2}, "in_ωB97X-D3(BJ)": {"parts": [{"part": "Y", "count": 1, "Hirshfeld_charge_e": 0.84, "Hirshfeld_spin": 0.01}, {"part": "Cl", "count": 1, "distances_Å": {"Y–Cl": 2.393}, "Hirshfeld_charge_e": -0.23, "Hirshfeld_spin": 0.0}, {"part": "Cl", "count": 2, "distances_Å": {"Y–Cl": 2.542}, "Hirshfeld_charge_e": -0.01, "Hirshfeld_spin": 0.5}, {"part": "OMe2", "count": 1, "distances_Å": {"Y–O": 2.229}, "Hirshfeld_charge_e": 0.42, "Hirshfeld_spin": 0.0}], "angles_degrees": {"Cl–Y–Cl": [62, 128, 129], "Cl–Y–O": [109, 110, 111]}, "zero_point_energy_eV": 2.324, "atoms_Å": "Y 0.000 0.000 0.000; Cl -1.427 0.642 -1.810; Cl -0.662 -0.771 2.330; Cl 0.730 -2.326 0.726; C 1.880 2.586 -0.755; O 1.707 1.429 0.111; C 2.762 1.270 1.096; H 1.030 2.600 -1.452; H 2.824 2.481 -1.308; H 1.885 3.497 -0.141; H 3.724 1.140 0.579; H 2.530 0.373 1.688; H 2.786 2.155 1.749"}}, {"species": "YCl3(OMe2)⁻", "spin": "doublet", "⟨S²⟩_in_ωB97M-V": 0.75, "starts_relaxed": {"by the learned potential": 20, "by DFT": 3}, "in_ωB97X-D3(BJ)": {"parts": [{"part": "Y", "count": 1, "Hirshfeld_charge_e": 0.17, "Hirshfeld_spin": 0.83}, {"part": "Cl", "count": 1, "distances_Å": {"Y–Cl": 2.516}, "Hirshfeld_charge_e": -0.41, "Hirshfeld_spin": 0.02}, {"part": "Cl", "count": 1, "distances_Å": {"Y–Cl": 2.554}, "Hirshfeld_charge_e": -0.39, "Hirshfeld_spin": 0.01}, {"part": "Cl", "count": 1, "distances_Å": {"Y–Cl": 2.543}, "Hirshfeld_charge_e": -0.39, "Hirshfeld_spin": 0.02}, {"part": "OMe2", "count": 1, "distances_Å": {"Y–O": 2.502}, "Hirshfeld_charge_e": 0.02, "Hirshfeld_spin": 0.12}], "angles_degrees": {"Cl–Y–Cl": [103, 104, 121], "Cl–Y–O": [78, 82, 172]}, "zero_point_energy_eV": 2.309, "atoms_Å": "Y 0.000 0.000 0.000; Cl -2.262 -0.905 -0.628; Cl -0.496 1.495 2.010; Cl 1.445 -2.081 0.225; C 2.237 2.531 0.121; O 2.202 1.131 0.366; C 2.933 0.774 1.533; H 1.639 2.712 -0.784; H 3.281 2.855 -0.047; H 1.797 3.082 0.969; H 3.986 1.094 1.427; H 2.885 -0.319 1.620; H 2.483 1.244 2.424"}}], "notes_on_the_results": {"doubts": ["The methods disagree on the form of YCl2(OMe2)⁻: another is lower in r²SCAN-D4, by up to 0.12 eV."]}, "run_times": ["ωB97X-D3(BJ) relaxations of a neutral species, with its vibrations, and its single points in four functionals and with spin–orbit coupling, and its ions at that structure, its Hartree–Fock orbitals and its dipole in small fields, in PySCF, 2 runs (12 to 13 atoms): 987 to 1,458 s each on 8 vCPUs (AMD EPYC).", "CCSD(T) in a quadruple-zeta basis, in PySCF, 5 runs (13 atoms): 812 to 6,529 s each on 32 vCPUs (AMD EPYC).", "search over the ions' shapes, conformers and spins, with the learned potential OrbMol-v2, 4 runs (4 to 13 atoms): 22 to 73 s each on 4 vCPUs (AMD EPYC).", "ωB97X-D3(BJ) relaxations of a cation, with its vibrations, and its single points in four functionals and with spin–orbit coupling, in PySCF, 2 runs (12 to 13 atoms): 728 to 963 s each on 8 vCPUs (AMD EPYC).", "ωB97X-D3(BJ) relaxations of an anion, with its vibrations, and its single points in four functionals and with spin–orbit coupling, in PySCF, 2 runs (12 to 13 atoms): 1,431 to 1,565 s each on 8 vCPUs (AMD EPYC).", "search over shapes, conformers and spins, with the learned potential OrbMol-v2 (12 atoms): 38 s on 4 vCPUs (AMD EPYC).", "CCSD(T) in a quadruple-zeta basis, in PySCF, 6 runs (12 atoms): 336 to 5,435 s each on 16 vCPUs (AMD EPYC, Intel Xeon).", "ωB97X-D3(BJ) relaxations of an anion, with its vibrations, and its single points in four functionals and with spin–orbit coupling, in PySCF, 3 runs (1 to 12 atoms): 13 to 882 s each on 4 vCPUs (AMD EPYC).", "ωB97X-D3(BJ) relaxations of a neutral species, with its vibrations, and its single points in four functionals and with spin–orbit coupling, and its ions at that structure, its Hartree–Fock orbitals and its dipole in small fields, in PySCF, 3 runs (1 to 9 atoms): 20 to 371 s each on 4 vCPUs (AMD EPYC).", "CCSD(T) in a quadruple-zeta basis, in PySCF, 5 runs (1 to 9 atoms): 6 to 179 s each on 4 vCPUs (AMD EPYC).", "ωB97X-D3(BJ) relaxations of a cation, with its vibrations, and its single points in four functionals and with spin–orbit coupling, in PySCF, 3 runs (1 to 9 atoms): 14 to 342 s each on 4 vCPUs (AMD EPYC).", "CCSD(T) in a quadruple-zeta basis, in PySCF, 6 runs (4 atoms): 143 to 874 s each on 8 vCPUs (AMD EPYC).", "ωB97X-D3(BJ) relaxations of an anion, in PySCF (9 atoms): 27 s on 4 vCPUs (AMD EPYC)."]}